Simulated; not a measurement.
{"material": "amorphous Mg₀.₇Y₀.₃O₀.₈₄N₀.₂₁ on 4H-SiC", "family": "amorphous insulators on GaN and silicon carbide", "design": {"channel": "4H-SiC", "host": "Mg", "guest": "Y", "share": 0.3, "nitrogen": 0.2}, "what": "one periodic stack of amorphous Mg₀.₇Y₀.₃O₀.₈₄N₀.₂₁ and 4H-SiC(0001), with two interfaces", "formula": "Mg40Y17C120H24N15O55Si120", "method": "Quenched from the melt with the learned potential PET-MAD, and partly relaxed in r²SCAN with the channel's inner planes held. The barriers use this stack's line-up, HSE06 edges for the channel, and dielectric-dependent PBE0 edges for the vibrating glass. The channel is two mirrored halves, whose backs are capped with hydrogen and face each other across a gap.", "check_against_measurements": {"summary": "Barriers for holes were compared with 18 photoemission values from three groups, mostly of simple oxides on GaN. A change of insulator within one group's values was 0.63 eV off, against 1.03 eV for predicting no change, but among the metal oxides alone it was hardly better than predicting no change. Barriers for electrons failed the same check (1.6 eV off, no better than no change), and oxynitrides, the interface's own dipole and the other properties are unchecked.", "properties": {"barrier for holes": {"bar": "missed, with an error in a change of 0.63 eV, where 0.5 was allowed and predicting no change gives 1.03", "least_change_taken_as_resolved": "0.65 eV"}}, "failed": {"barrier for electrons": "an error in a change of 1.63 eV, against a bar of 0.50 and 1.60 for predicting no change"}}, "known_limit": "Against 12 measured cases on GaN and SiC, ten of this method's conduction edges were within about 0.8 eV, as often high as low. MgO's was about 3 eV too low, and that of an oxide of Al and Ti 1.5 eV too high. So a change in the barrier for electrons between insulators was no better than predicting none.", "caveats": ["By our own rule, a cell is partly crystallised if its cations' strongest Bragg peak is over half a perfect crystal's. Glassy ones have 0.15 to 0.4 of it, and some lie between.", "The hybrid's gaps of these glasses can miss those of real films by about 2 eV either way. Silica's is 9.9 eV against a measured 8.9 (Afanas'ev and Stesmans, 2000), and MgO's barriers on GaN are 2.3 eV for holes and 0.1 for electrons, against a measured 1.2 and 2.8 (Supardan and colleagues, 2019)."], "why_null": "On GaN, this method put the conduction edge about 3 eV too low for MgO, and 1.5 eV too high for an oxide of Al and Ti, so it gives no barrier for electrons for insulators like those.", "quench_ps": 13.8, "partly_crystallised": false, "strongest_bragg_peak_of_the_cations": 0.171, "barriers_ev": {"electrons": null, "holes": 1.642}, "r2scan_gap_at_one_k_point_ev": 1.144, "largest_force_left_ev_angstrom": 0.328, "structure_from_learned_potential": {"lattice_angstrom": [[9.228, 5.328, 0.0], [-9.228, 5.328, 0.0], [0.0, 0.0, 46.673]], "sites_fractional": [["Si", 0.0065, 0.5108, 0.5884], ["Si", 0.167, 0.8431, 0.59], ["Si", 0.9999, 0.0032, 0.5846], ["Si", 0.1605, 0.3335, 0.5884], ["Si", 0.335, 0.6676, 0.5875], ["Si", 0.3344, 0.1733, 0.5874], ["Si", 0.5025, 0.5054, 0.5886], ["Si", 0.6707, 0.8347, 0.5878], ["Si", 0.5013, 0.9981, 0.5878], ["Si", 0.6668, 0.3367, 0.5889], ["Si", 0.8344, 0.6692, 0.5864], ["Si", 0.836, 0.1707, 0.5903], ["C", 0.1716, 0.6761, 0.5744], ["C", 0.3359, 0.0049, 0.5747], ["C", 0.1669, 0.1703, 0.5736], ["C", 0.331, 0.4991, 0.5743], ["C", 0.5026, 0.8336, 0.5738], ["C", 0.501, 0.3376, 0.5737], ["C", 0.6685, 0.6697, 0.5732], ["C", 0.8333, 0.004, 0.5739], ["C", 0.6672, 0.1676, 0.575], ["C", 0.8354, 0.5027, 0.5739], ["C", 0.0008, 0.8362, 0.5733], ["C", 0.9992, 0.338, 0.5744], ["Si", 0.1675, 0.6685, 0.534], ["Si", 0.334, 0.0007, 0.534], ["Si", 0.1667, 0.1674, 0.5331], ["Si", 0.3325, 0.4995, 0.5339], ["Si", 0.5004, 0.8333, 0.5335], ["Si", 0.5004, 0.3341, 0.5337], ["Si", 0.6666, 0.6669, 0.5333], ["Si", 0.8332, 0.0007, 0.5334], ["Si", 0.6669, 0.1669, 0.5342], ["Si", 0.8335, 0.4999, 0.5337], ["Si", 0.0003, 0.8337, 0.5331], ["Si", 0.9996, 0.3343, 0.534], ["C", 0.1667, 0.5, 0.5198], ["C", 0.3333, 0.8333, 0.5198], ["C", 0.1667, 1.0, 0.5198], ["C", 0.3333, 0.3333, 0.5198], ["C", 0.5, 0.6667, 0.5198], ["C", 0.5, 0.1667, 0.5198], ["C", 0.6667, 0.5, 0.5198], ["C", 0.8333, 0.8333, 0.5198], ["C", 0.6667, 1.0, 0.5198], ["C", 0.8333, 0.3333, 0.5198], ["C", 0.0, 0.6667, 0.5198], ["C", 0.0, 0.1667, 0.5198], ["Si", 0.1667, 0.5, 0.4793], ["Si", 0.3333, 0.8333, 0.4793], ["Si", 0.1667, 1.0, 0.4793], ["Si", 0.3333, 0.3333, 0.4793], ["Si", 0.5, 0.6667, 0.4793], ["Si", 0.5, 0.1667, 0.4793], ["Si", 0.6667, 0.5, 0.4793], ["Si", 0.8333, 0.8333, 0.4793], ["Si", 0.6667, 1.0, 0.4793], ["Si", 0.8333, 0.3333, 0.4793], ["Si", 0.0, 0.6667, 0.4793], ["Si", 0.0, 0.1667, 0.4793], ["C", 0.1667, 0.6667, 0.4658], ["C", 0.3333, 0.0, 0.4658], ["C", 0.1667, 0.1667, 0.4658], ["C", 0.3333, 0.5, 0.4658], ["C", 0.5, 0.8333, 0.4658], ["C", 0.5, 0.3333, 0.4658], ["C", 0.6667, 0.6667, 0.4658], ["C", 0.8333, 0.0, 0.4658], ["C", 0.6667, 0.1667, 0.4658], ["C", 0.8333, 0.5, 0.4658], ["C", 0.0, 0.8333, 0.4658], ["C", 0.0, 0.3333, 0.4658], ["Si", 0.1667, 0.6667, 0.4253], ["Si", 0.3333, 0.0, 0.4253], ["Si", 0.1667, 0.1667, 0.4253], ["Si", 0.3333, 0.5, 0.4253], ["Si", 0.5, 0.8333, 0.4253], ["Si", 0.5, 0.3333, 0.4253], ["Si", 0.6667, 0.6667, 0.4253], ["Si", 0.8333, 0.0, 0.4253], ["Si", 0.6667, 0.1667, 0.4253], ["Si", 0.8333, 0.5, 0.4253], ["Si", 0.0, 0.8333, 0.4253], ["Si", 0.0, 0.3333, 0.4253], ["C", 1.0, 0.5, 0.4119], ["C", 0.1667, 0.8333, 0.4119], ["C", 0.0, 0.0, 0.4119], ["C", 0.1667, 0.3333, 0.4119], ["C", 0.3333, 0.6667, 0.4119], ["C", 0.3333, 0.1667, 0.4119], ["C", 0.5, 0.5, 0.4119], ["C", 0.6667, 0.8333, 0.4119], ["C", 0.5, 1.0, 0.4119], ["C", 0.6667, 0.3333, 0.4119], ["C", 0.8333, 0.6667, 0.4119], ["C", 0.8333, 0.1667, 0.4119], ["Si", 1.0, 0.5, 0.3714], ["Si", 0.1667, 0.8333, 0.3714], ["Si", 0.0, 0.0, 0.3714], ["Si", 0.1667, 0.3333, 0.3714], ["Si", 0.3333, 0.6667, 0.3714], ["Si", 0.3333, 0.1667, 0.3714], ["Si", 0.5, 0.5, 0.3714], ["Si", 0.6667, 0.8333, 0.3714], ["Si", 0.5, 1.0, 0.3714], ["Si", 0.6667, 0.3333, 0.3714], ["Si", 0.8333, 0.6667, 0.3714], ["Si", 0.8333, 0.1667, 0.3714], ["C", 0.1667, 0.6667, 0.3579], ["C", 0.3333, 0.0, 0.3579], ["C", 0.1667, 0.1667, 0.3579], ["C", 0.3333, 0.5, 0.3579], ["C", 0.5, 0.8333, 0.3579], ["C", 0.5, 0.3333, 0.3579], ["C", 0.6667, 0.6667, 0.3579], ["C", 0.8333, 0.0, 0.3579], ["C", 0.6667, 0.1667, 0.3579], ["C", 0.8333, 0.5, 0.3579], ["C", 0.0, 0.8333, 0.3579], ["C", 0.0, 0.3333, 0.3579], ["H", 0.1667, 0.6667, 0.3349], ["H", 0.3333, 0.0, 0.3349], ["H", 0.1667, 0.1667, 0.3349], ["H", 0.3333, 0.5, 0.3349], ["H", 0.5, 0.8333, 0.3349], ["H", 0.5, 0.3333, 0.3349], ["H", 0.6667, 0.6667, 0.3349], ["H", 0.8333, 0.0, 0.3349], ["H", 0.6667, 0.1667, 0.3349], ["H", 0.8333, 0.5, 0.3349], ["H", 0.0, 0.8333, 0.3349], ["H", 0.0, 0.3333, 0.3349], ["Si", 0.0003, 0.5014, 0.001], ["Si", 0.1691, 0.8339, 0.9998], ["Si", 0.9998, 0.0009, 0.9991], ["Si", 0.1727, 0.3393, 0.9972], ["Si", 0.3329, 0.668, 0.9992], ["Si", 0.3327, 0.165, 0.9994], ["Si", 0.4991, 0.4985, 0.0026], ["Si", 0.6645, 0.8322, 0.9986], ["Si", 0.5019, 0.9995, 0.0], ["Si", 0.6636, 0.3336, 0.9975], ["Si", 0.8359, 0.6662, 0.0018], ["Si", 0.8387, 0.1691, 0.9954], ["C", 0.1675, 0.6681, 0.0141], ["C", 0.3345, 0.0004, 0.0136], ["C", 0.1674, 0.1686, 0.0125], ["C", 0.3343, 0.5032, 0.0136], ["C", 0.499, 0.8327, 0.0137], ["C", 0.4979, 0.3308, 0.014], ["C", 0.6687, 0.6667, 0.0142], ["C", 0.8333, 0.0002, 0.0126], ["C", 0.6697, 0.1685, 0.0118], ["C", 0.8316, 0.4983, 0.0139], ["C", 0.0022, 0.8349, 0.0135], ["C", 0.0032, 0.3346, 0.0125], ["Si", 0.1672, 0.667, 0.0539], ["Si", 0.3337, 0.0002, 0.0537], ["Si", 0.1665, 0.1674, 0.0531], ["Si", 0.3332, 0.5004, 0.0538], ["Si", 0.4999, 0.8333, 0.0536], ["Si", 0.4996, 0.3327, 0.054], ["Si", 0.6666, 0.6666, 0.0542], ["Si", 0.8332, 0.0007, 0.0529], ["Si", 0.668, 0.1673, 0.0526], ["Si", 0.8325, 0.4989, 0.0539], ["Si", 0.0005, 0.834, 0.0538], ["Si", 0.0004, 0.3327, 0.0529], ["C", 0.1667, 0.5, 0.0673], ["C", 0.3333, 0.8333, 0.0673], ["C", 0.1667, 1.0, 0.0673], ["C", 0.3333, 0.3333, 0.0673], ["C", 0.5, 0.6667, 0.0673], ["C", 0.5, 0.1667, 0.0673], ["C", 0.6667, 0.5, 0.0673], ["C", 0.8333, 0.8333, 0.0673], ["C", 0.6667, 1.0, 0.0673], ["C", 0.8333, 0.3333, 0.0673], ["C", 0.0, 0.6667, 0.0673], ["C", 0.0, 0.1667, 0.0673], ["Si", 0.1667, 0.5, 0.1079], ["Si", 0.3333, 0.8333, 0.1079], ["Si", 0.1667, 1.0, 0.1079], ["Si", 0.3333, 0.3333, 0.1079], ["Si", 0.5, 0.6667, 0.1079], ["Si", 0.5, 0.1667, 0.1079], ["Si", 0.6667, 0.5, 0.1079], ["Si", 0.8333, 0.8333, 0.1079], ["Si", 0.6667, 1.0, 0.1079], ["Si", 0.8333, 0.3333, 0.1079], ["Si", 0.0, 0.6667, 0.1079], ["Si", 0.0, 0.1667, 0.1079], ["C", 0.1667, 0.6667, 0.1214], ["C", 0.3333, 0.0, 0.1214], ["C", 0.1667, 0.1667, 0.1214], ["C", 0.3333, 0.5, 0.1214], ["C", 0.5, 0.8333, 0.1214], ["C", 0.5, 0.3333, 0.1214], ["C", 0.6667, 0.6667, 0.1214], ["C", 0.8333, 0.0, 0.1214], ["C", 0.6667, 0.1667, 0.1214], ["C", 0.8333, 0.5, 0.1214], ["C", 0.0, 0.8333, 0.1214], ["C", 0.0, 0.3333, 0.1214], ["Si", 0.1667, 0.6667, 0.1619], ["Si", 0.3333, 0.0, 0.1619], ["Si", 0.1667, 0.1667, 0.1619], ["Si", 0.3333, 0.5, 0.1619], ["Si", 0.5, 0.8333, 0.1619], ["Si", 0.5, 0.3333, 0.1619], ["Si", 0.6667, 0.6667, 0.1619], ["Si", 0.8333, 0.0, 0.1619], ["Si", 0.6667, 0.1667, 0.1619], ["Si", 0.8333, 0.5, 0.1619], ["Si", 0.0, 0.8333, 0.1619], ["Si", 0.0, 0.3333, 0.1619], ["C", 1.0, 0.5, 0.1752], ["C", 0.1667, 0.8333, 0.1752], ["C", 0.0, 0.0, 0.1752], ["C", 0.1667, 0.3333, 0.1752], ["C", 0.3333, 0.6667, 0.1752], ["C", 0.3333, 0.1667, 0.1752], ["C", 0.5, 0.5, 0.1752], ["C", 0.6667, 0.8333, 0.1752], ["C", 0.5, 1.0, 0.1752], ["C", 0.6667, 0.3333, 0.1752], ["C", 0.8333, 0.6667, 0.1752], ["C", 0.8333, 0.1667, 0.1752], ["Si", 1.0, 0.5, 0.2158], ["Si", 0.1667, 0.8333, 0.2158], ["Si", 0.0, 0.0, 0.2158], ["Si", 0.1667, 0.3333, 0.2158], ["Si", 0.3333, 0.6667, 0.2158], ["Si", 0.3333, 0.1667, 0.2158], ["Si", 0.5, 0.5, 0.2158], ["Si", 0.6667, 0.8333, 0.2158], ["Si", 0.5, 1.0, 0.2158], ["Si", 0.6667, 0.3333, 0.2158], ["Si", 0.8333, 0.6667, 0.2158], ["Si", 0.8333, 0.1667, 0.2158], ["C", 0.1667, 0.6667, 0.2293], ["C", 0.3333, 0.0, 0.2293], ["C", 0.1667, 0.1667, 0.2293], ["C", 0.3333, 0.5, 0.2293], ["C", 0.5, 0.8333, 0.2293], ["C", 0.5, 0.3333, 0.2293], ["C", 0.6667, 0.6667, 0.2293], ["C", 0.8333, 0.0, 0.2293], ["C", 0.6667, 0.1667, 0.2293], ["C", 0.8333, 0.5, 0.2293], ["C", 0.0, 0.8333, 0.2293], ["C", 0.0, 0.3333, 0.2293], ["H", 0.1667, 0.6667, 0.2522], ["H", 0.3333, 0.0, 0.2522], ["H", 0.1667, 0.1667, 0.2522], ["H", 0.3333, 0.5, 0.2522], ["H", 0.5, 0.8333, 0.2522], ["H", 0.5, 0.3333, 0.2522], ["H", 0.6667, 0.6667, 0.2522], ["H", 0.8333, 0.0, 0.2522], ["H", 0.6667, 0.1667, 0.2522], ["H", 0.8333, 0.5, 0.2522], ["H", 0.0, 0.8333, 0.2522], ["H", 0.0, 0.3333, 0.2522], ["Mg", 0.1928, 0.8453, 0.7098], ["O", 0.4004, 0.5407, 0.6823], ["Mg", 0.9918, 0.0722, 0.8802], ["N", 0.0693, 0.691, 0.8453], ["Y", 0.6523, 0.362, 0.705], ["O", 0.344, 0.5669, 0.74], ["Mg", 0.9983, 0.197, 0.6574], ["Mg", 0.3671, 0.3967, 0.8193], ["O", 0.5481, 0.8861, 0.731], ["N", 0.6491, 0.3424, 0.9617], ["O", 0.4951, 0.5696, 0.7947], ["N", 0.9631, 0.0596, 0.7539], ["Y", 0.7686, 0.0806, 0.8324], ["O", 0.0087, 0.9984, 0.9639], ["O", 0.8485, 0.003, 0.6784], ["Mg", 0.7704, 0.7322, 0.897], ["Y", 0.0699, 0.6663, 0.7823], ["Y", 0.8732, 0.708, 0.7179], ["Mg", 0.5437, 0.0332, 0.7051], ["O", 0.2666, 0.1225, 0.7352], ["O", 0.4925, 0.9903, 0.9649], ["Mg", 0.5084, 0.1542, 0.9426], ["O", 0.6239, 0.1923, 0.7397], ["O", 0.3758, 0.0333, 0.8597], ["O", 0.6933, 0.6363, 0.8588], ["O", 0.9366, 0.7155, 0.9111], ["N", 0.7982, 0.2144, 0.7949], ["Mg", 0.9934, 0.2453, 0.7768], ["Mg", 0.2526, 0.0942, 0.6923], ["Mg", 0.2059, 0.6178, 0.8374], ["O", 0.2641, 0.7519, 0.9055], ["Mg", 0.0074, 0.8346, 0.9461], ["O", 0.1712, 0.314, 0.8018], ["N", 0.6644, 0.34, 0.6251], ["Mg", 0.6894, 0.9933, 0.6475], ["Mg", 0.6367, 0.0565, 0.7676], ["O", 0.3448, 0.6693, 0.6227], ["O", 0.1452, 0.315, 0.6233], ["Mg", 0.2462, 0.5054, 0.7788], ["O", 0.9942, 0.4683, 0.9071], ["O", 0.6077, 0.8781, 0.7887], ["O", 0.9842, 0.3382, 0.6833], ["Mg", 0.8024, 0.9042, 0.7771], ["Mg", 0.5552, 0.162, 0.8834], ["O", 0.1617, 0.218, 0.6861], ["N", 0.8424, 0.1688, 0.6265], ["O", 0.8098, 0.889, 0.8215], ["O", 0.7128, 0.736, 0.7467], ["N", 0.8181, 0.5512, 0.7939], ["O", 0.8393, 0.6765, 0.6214], ["O", 0.9998, 0.5135, 0.9663], ["O", 0.1138, 0.0368, 0.8542], ["N", 0.0447, 0.8963, 0.6931], ["Mg", 0.6447, 0.635, 0.9539], ["O", 0.4626, 0.2418, 0.9065], ["O", 0.8376, 0.669, 0.9662], ["O", 0.0999, 0.9139, 0.8004], ["O", 0.3422, 0.1657, 0.9643], ["Mg", 0.6932, 0.8843, 0.7048], ["O", 0.6775, 0.8377, 0.6228], ["O", 0.1669, 0.2194, 0.9047], ["Mg", 0.0713, 0.6713, 0.8903], ["Y", 0.4404, 0.1934, 0.7643], ["Mg", 0.2896, 0.1518, 0.8793], ["Mg", 0.4426, 0.875, 0.8072], ["Y", 0.3768, 0.3447, 0.9372], ["O", 0.5385, 0.8422, 0.6749], ["O", 0.0216, 0.5283, 0.6229], ["Mg", 0.8037, 0.3854, 0.8185], ["Y", 0.5639, 0.7099, 0.8335], ["Y", 0.973, 0.8656, 0.6469], ["N", 0.5092, 0.5198, 0.6244], ["O", 0.7491, 0.5751, 0.6812], ["N", 0.7005, 0.2823, 0.8547], ["N", 0.1608, 0.8631, 0.6261], ["O", 0.862, 0.4958, 0.7266], ["N", 0.6448, 0.8098, 0.9634], ["O", 0.3296, 0.5499, 0.8499], ["O", 0.2801, 0.689, 0.7991], ["O", 0.6605, 0.1938, 0.6786], ["O", 0.8234, 0.9364, 0.901], ["Mg", 0.4151, 0.8814, 0.8803], ["O", 0.3582, 0.9841, 0.686], ["Mg", 0.1491, 0.1198, 0.8137], ["Y", 0.6979, 0.983, 0.9342], ["O", 0.5374, 0.408, 0.7421], ["Mg", 0.6488, 0.5544, 0.772], ["Mg", 0.036, 0.1724, 0.9436], ["O", 0.2136, 0.6876, 0.6952], ["Mg", 0.8896, 0.3375, 0.877], ["N", 0.0462, 0.4573, 0.7643], ["Mg", 0.5216, 0.726, 0.7591], ["Mg", 0.3988, 0.6994, 0.7043], ["Mg", 0.4923, 0.1686, 0.828], ["Mg", 0.9993, 0.067, 0.7095], ["O", 0.1713, 0.8365, 0.9647], ["Y", 0.8844, 0.7264, 0.8289], ["O", 0.6072, 0.5479, 0.9164], ["O", 0.4968, 0.9813, 0.6236], ["Mg", 0.2063, 0.3588, 0.8694], ["O", 0.3729, 0.2266, 0.806], ["Y", 0.0613, 0.4877, 0.7166], ["Y", 0.278, 0.7845, 0.6504], ["N", 0.8522, 0.1672, 0.9593], ["Y", 0.3478, 0.384, 0.7169], ["Y", 0.8572, 0.357, 0.6483], ["Mg", 0.3303, 0.828, 0.9437], ["Mg", 0.5672, 0.4414, 0.8788], ["Mg", 0.1896, 0.9134, 0.8397], ["O", 0.4386, 0.2843, 0.6824], ["Y", 0.8361, 0.4935, 0.937], ["Mg", 0.1447, 0.5039, 0.9427], ["O", 0.3132, 0.6627, 0.9645], ["N", 0.1947, 0.3544, 0.9609], ["Mg", 0.6801, 0.5236, 0.6416], ["O", 0.973, 0.228, 0.8607], ["O", 0.4766, 0.0522, 0.7931], ["O", 0.5407, 0.0223, 0.91], ["O", 0.5333, 0.8913, 0.846], ["Y", 0.4846, 0.1517, 0.6476], ["Mg", 0.0989, 0.9746, 0.7584], ["Y", 0.3279, 0.3621, 0.6494], ["Mg", 0.5116, 0.6858, 0.6456], ["O", 0.0838, 0.7881, 0.7452], ["O", 0.3807, 0.3389, 0.8593], ["O", 0.33, 0.1856, 0.6224], ["Mg", 0.8217, 0.3715, 0.762]]}, "structure_after_r2scan": {"lattice_angstrom": [[9.228, 5.328, 0.0], [-9.228, 5.328, 0.0], [0.0, 0.0, 46.673]], "sites_fractional": [["Si", 0.0021, 0.5057, 0.5884], ["Si", 0.1671, 0.8436, 0.59], ["Si", 0.9989, 0.0011, 0.5785], ["Si", 0.1601, 0.3319, 0.5884], ["Si", 0.3334, 0.6663, 0.5878], ["Si", 0.3346, 0.1704, 0.5864], ["Si", 0.4999, 0.5022, 0.5882], ["Si", 0.6689, 0.8301, 0.5877], ["Si", 0.5051, 0.9951, 0.5868], ["Si", 0.6607, 0.3278, 0.5886], ["Si", 0.8297, 0.6629, 0.5866], ["Si", 0.8352, 0.1687, 0.5901], ["C", 0.1682, 0.6731, 0.5753], ["C", 0.3366, 0.0025, 0.5747], ["C", 0.1662, 0.1684, 0.5732], ["C", 0.3293, 0.4976, 0.5746], ["C", 0.5016, 0.8288, 0.5735], ["C", 0.4991, 0.3353, 0.5733], ["C", 0.6671, 0.6663, 0.5731], ["C", 0.8318, 0.0011, 0.5739], ["C", 0.6681, 0.1649, 0.5741], ["C", 0.8323, 0.4981, 0.5744], ["C", 0.998, 0.8325, 0.5736], ["C", 0.9987, 0.3361, 0.5747], ["Si", 0.1674, 0.6682, 0.5342], ["Si", 0.3347, 0.0002, 0.5338], ["Si", 0.1674, 0.1681, 0.5323], ["Si", 0.3322, 0.4996, 0.5339], ["Si", 0.5001, 0.8318, 0.5334], ["Si", 0.5005, 0.3338, 0.5335], ["Si", 0.6659, 0.6658, 0.5333], ["Si", 0.832, 0.0002, 0.5326], ["Si", 0.6673, 0.167, 0.5339], ["Si", 0.8324, 0.4987, 0.5338], ["Si", 0.9996, 0.8323, 0.5324], ["Si", 0.9995, 0.3345, 0.534], ["C", 0.1667, 0.5, 0.5198], ["C", 0.3333, 0.8333, 0.5198], ["C", 0.1667, 1.0, 0.5198], ["C", 0.3333, 0.3333, 0.5198], ["C", 0.5, 0.6667, 0.5198], ["C", 0.5, 0.1667, 0.5198], ["C", 0.6667, 0.5, 0.5198], ["C", 0.8333, 0.8333, 0.5198], ["C", 0.6667, 1.0, 0.5198], ["C", 0.8333, 0.3333, 0.5198], ["C", 0.0, 0.6667, 0.5198], ["C", 0.0, 0.1667, 0.5198], ["Si", 0.1667, 0.5, 0.4793], ["Si", 0.3333, 0.8333, 0.4793], ["Si", 0.1667, 1.0, 0.4793], ["Si", 0.3333, 0.3333, 0.4793], ["Si", 0.5, 0.6667, 0.4793], ["Si", 0.5, 0.1667, 0.4793], ["Si", 0.6667, 0.5, 0.4793], ["Si", 0.8333, 0.8333, 0.4793], ["Si", 0.6667, 1.0, 0.4793], ["Si", 0.8333, 0.3333, 0.4793], ["Si", 0.0, 0.6667, 0.4793], ["Si", 0.0, 0.1667, 0.4793], ["C", 0.1667, 0.6667, 0.4658], ["C", 0.3333, 0.0, 0.4658], ["C", 0.1667, 0.1667, 0.4658], ["C", 0.3333, 0.5, 0.4658], ["C", 0.5, 0.8333, 0.4658], ["C", 0.5, 0.3333, 0.4658], ["C", 0.6667, 0.6667, 0.4658], ["C", 0.8333, 0.0, 0.4658], ["C", 0.6667, 0.1667, 0.4658], ["C", 0.8333, 0.5, 0.4658], ["C", 0.0, 0.8333, 0.4658], ["C", 0.0, 0.3333, 0.4658], ["Si", 0.1667, 0.6667, 0.4253], ["Si", 0.3333, 0.0, 0.4253], ["Si", 0.1667, 0.1667, 0.4253], ["Si", 0.3333, 0.5, 0.4253], ["Si", 0.5, 0.8333, 0.4253], ["Si", 0.5, 0.3333, 0.4253], ["Si", 0.6667, 0.6667, 0.4253], ["Si", 0.8333, 0.0, 0.4253], ["Si", 0.6667, 0.1667, 0.4253], ["Si", 0.8333, 0.5, 0.4253], ["Si", 0.0, 0.8333, 0.4253], ["Si", 0.0, 0.3333, 0.4253], ["C", 1.0, 0.5, 0.4119], ["C", 0.1667, 0.8333, 0.4119], ["C", 0.0, 0.0, 0.4119], ["C", 0.1667, 0.3333, 0.4119], ["C", 0.3333, 0.6667, 0.4119], ["C", 0.3333, 0.1667, 0.4119], ["C", 0.5, 0.5, 0.4119], ["C", 0.6667, 0.8333, 0.4119], ["C", 0.5, 1.0, 0.4119], ["C", 0.6667, 0.3333, 0.4119], ["C", 0.8333, 0.6667, 0.4119], ["C", 0.8333, 0.1667, 0.4119], ["Si", 1.0, 0.5, 0.3714], ["Si", 0.1667, 0.8333, 0.3714], ["Si", 0.0, 0.0, 0.3714], ["Si", 0.1667, 0.3333, 0.3714], ["Si", 0.3333, 0.6667, 0.3714], ["Si", 0.3333, 0.1667, 0.3714], ["Si", 0.5, 0.5, 0.3714], ["Si", 0.6667, 0.8333, 0.3714], ["Si", 0.5, 1.0, 0.3714], ["Si", 0.6667, 0.3333, 0.3714], ["Si", 0.8333, 0.6667, 0.3714], ["Si", 0.8333, 0.1667, 0.3714], ["C", 0.1667, 0.6667, 0.3579], ["C", 0.3333, 0.0, 0.3579], ["C", 0.1667, 0.1667, 0.3579], ["C", 0.3333, 0.5, 0.3579], ["C", 0.5, 0.8333, 0.3579], ["C", 0.5, 0.3333, 0.3579], ["C", 0.6667, 0.6667, 0.3579], ["C", 0.8333, 0.0, 0.3579], ["C", 0.6667, 0.1667, 0.3579], ["C", 0.8333, 0.5, 0.3579], ["C", 0.0, 0.8333, 0.3579], ["C", 0.0, 0.3333, 0.3579], ["H", 0.1667, 0.6667, 0.3349], ["H", 0.3333, 0.0, 0.3349], ["H", 0.1667, 0.1667, 0.3349], ["H", 0.3333, 0.5, 0.3349], ["H", 0.5, 0.8333, 0.3349], ["H", 0.5, 0.3333, 0.3349], ["H", 0.6667, 0.6667, 0.3349], ["H", 0.8333, 0.0, 0.3349], ["H", 0.6667, 0.1667, 0.3349], ["H", 0.8333, 0.5, 0.3349], ["H", 0.0, 0.8333, 0.3349], ["H", 0.0, 0.3333, 0.3349], ["Si", 0.0021, 0.4993, 0.0008], ["Si", 0.1682, 0.833, 0.9992], ["Si", 0.998, 0.9992, 0.9989], ["Si", 0.171, 0.3374, 0.9973], ["Si", 0.3352, 0.6722, 0.9999], ["Si", 0.3285, 0.1619, 0.9999], ["Si", 0.4976, 0.4976, 0.0087], ["Si", 0.6639, 0.8286, 0.9983], ["Si", 0.5013, 0.9996, 0.9995], ["Si", 0.6611, 0.3366, 0.9984], ["Si", 0.8383, 0.6656, 0.002], ["Si", 0.8329, 0.1658, 0.9952], ["C", 0.1671, 0.6675, 0.0138], ["C", 0.3338, 0.9989, 0.0131], ["C", 0.1654, 0.1672, 0.0124], ["C", 0.3329, 0.5032, 0.0136], ["C", 0.5016, 0.8346, 0.0135], ["C", 0.4941, 0.3285, 0.0146], ["C", 0.6688, 0.6643, 0.0141], ["C", 0.8314, 0.9983, 0.0121], ["C", 0.6673, 0.1695, 0.0114], ["C", 0.8331, 0.4975, 0.0137], ["C", 0.0023, 0.835, 0.0133], ["C", 0.0013, 0.3315, 0.0121], ["Si", 0.1669, 0.6675, 0.0539], ["Si", 0.333, 0.9994, 0.0536], ["Si", 0.1655, 0.1666, 0.0532], ["Si", 0.3321, 0.5004, 0.0547], ["Si", 0.5006, 0.8345, 0.0536], ["Si", 0.4988, 0.3315, 0.0551], ["Si", 0.6675, 0.6669, 0.055], ["Si", 0.8327, 0.0005, 0.0527], ["Si", 0.6678, 0.1675, 0.0526], ["Si", 0.8335, 0.4987, 0.0539], ["Si", 0.0011, 0.8339, 0.0538], ["Si", 0.9996, 0.3316, 0.0528], ["C", 0.1667, 0.5, 0.0673], ["C", 0.3333, 0.8333, 0.0673], ["C", 0.1667, 1.0, 0.0673], ["C", 0.3333, 0.3333, 0.0673], ["C", 0.5, 0.6667, 0.0673], ["C", 0.5, 0.1667, 0.0673], ["C", 0.6667, 0.5, 0.0673], ["C", 0.8333, 0.8333, 0.0673], ["C", 0.6667, 1.0, 0.0673], ["C", 0.8333, 0.3333, 0.0673], ["C", 0.0, 0.6667, 0.0673], ["C", 0.0, 0.1667, 0.0673], ["Si", 0.1667, 0.5, 0.1079], ["Si", 0.3333, 0.8333, 0.1079], ["Si", 0.1667, 1.0, 0.1079], ["Si", 0.3333, 0.3333, 0.1079], ["Si", 0.5, 0.6667, 0.1079], ["Si", 0.5, 0.1667, 0.1079], ["Si", 0.6667, 0.5, 0.1079], ["Si", 0.8333, 0.8333, 0.1079], ["Si", 0.6667, 1.0, 0.1079], ["Si", 0.8333, 0.3333, 0.1079], ["Si", 0.0, 0.6667, 0.1079], ["Si", 0.0, 0.1667, 0.1079], ["C", 0.1667, 0.6667, 0.1214], ["C", 0.3333, 0.0, 0.1214], ["C", 0.1667, 0.1667, 0.1214], ["C", 0.3333, 0.5, 0.1214], ["C", 0.5, 0.8333, 0.1214], ["C", 0.5, 0.3333, 0.1214], ["C", 0.6667, 0.6667, 0.1214], ["C", 0.8333, 0.0, 0.1214], ["C", 0.6667, 0.1667, 0.1214], ["C", 0.8333, 0.5, 0.1214], ["C", 0.0, 0.8333, 0.1214], ["C", 0.0, 0.3333, 0.1214], ["Si", 0.1667, 0.6667, 0.1619], ["Si", 0.3333, 0.0, 0.1619], ["Si", 0.1667, 0.1667, 0.1619], ["Si", 0.3333, 0.5, 0.1619], ["Si", 0.5, 0.8333, 0.1619], ["Si", 0.5, 0.3333, 0.1619], ["Si", 0.6667, 0.6667, 0.1619], ["Si", 0.8333, 0.0, 0.1619], ["Si", 0.6667, 0.1667, 0.1619], ["Si", 0.8333, 0.5, 0.1619], ["Si", 0.0, 0.8333, 0.1619], ["Si", 0.0, 0.3333, 0.1619], ["C", 1.0, 0.5, 0.1752], ["C", 0.1667, 0.8333, 0.1752], ["C", 0.0, 0.0, 0.1752], ["C", 0.1667, 0.3333, 0.1752], ["C", 0.3333, 0.6667, 0.1752], ["C", 0.3333, 0.1667, 0.1752], ["C", 0.5, 0.5, 0.1752], ["C", 0.6667, 0.8333, 0.1752], ["C", 0.5, 1.0, 0.1752], ["C", 0.6667, 0.3333, 0.1752], ["C", 0.8333, 0.6667, 0.1752], ["C", 0.8333, 0.1667, 0.1752], ["Si", 1.0, 0.5, 0.2158], ["Si", 0.1667, 0.8333, 0.2158], ["Si", 0.0, 0.0, 0.2158], ["Si", 0.1667, 0.3333, 0.2158], ["Si", 0.3333, 0.6667, 0.2158], ["Si", 0.3333, 0.1667, 0.2158], ["Si", 0.5, 0.5, 0.2158], ["Si", 0.6667, 0.8333, 0.2158], ["Si", 0.5, 1.0, 0.2158], ["Si", 0.6667, 0.3333, 0.2158], ["Si", 0.8333, 0.6667, 0.2158], ["Si", 0.8333, 0.1667, 0.2158], ["C", 0.1667, 0.6667, 0.2293], ["C", 0.3333, 0.0, 0.2293], ["C", 0.1667, 0.1667, 0.2293], ["C", 0.3333, 0.5, 0.2293], ["C", 0.5, 0.8333, 0.2293], ["C", 0.5, 0.3333, 0.2293], ["C", 0.6667, 0.6667, 0.2293], ["C", 0.8333, 0.0, 0.2293], ["C", 0.6667, 0.1667, 0.2293], ["C", 0.8333, 0.5, 0.2293], ["C", 0.0, 0.8333, 0.2293], ["C", 0.0, 0.3333, 0.2293], ["H", 0.1667, 0.6667, 0.2522], ["H", 0.3333, 0.0, 0.2522], ["H", 0.1667, 0.1667, 0.2522], ["H", 0.3333, 0.5, 0.2522], ["H", 0.5, 0.8333, 0.2522], ["H", 0.5, 0.3333, 0.2522], ["H", 0.6667, 0.6667, 0.2522], ["H", 0.8333, 0.0, 0.2522], ["H", 0.6667, 0.1667, 0.2522], ["H", 0.8333, 0.5, 0.2522], ["H", 0.0, 0.8333, 0.2522], ["H", 0.0, 0.3333, 0.2522], ["Mg", 0.1755, 0.8207, 0.7113], ["O", 0.3972, 0.5201, 0.6825], ["Mg", 0.9728, 0.0523, 0.88], ["N", 0.0335, 0.6473, 0.8458], ["Y", 0.6217, 0.305, 0.7051], ["O", 0.3078, 0.5207, 0.7396], ["Mg", 0.996, 0.1931, 0.6585], ["Mg", 0.335, 0.3202, 0.8153], ["O", 0.5286, 0.8383, 0.7317], ["N", 0.6349, 0.3558, 0.9628], ["O", 0.455, 0.501, 0.7949], ["N", 0.9032, 0.9793, 0.7477], ["Y", 0.7156, 0.0044, 0.8307], ["O", 0.0051, 0.9972, 0.9635], ["O", 0.8505, 0.9877, 0.6762], ["Mg", 0.745, 0.7082, 0.8959], ["Y", 0.0216, 0.5938, 0.782], ["Y", 0.8405, 0.6529, 0.7163], ["Mg", 0.5171, 0.9796, 0.7015], ["O", 0.2201, 0.029, 0.7333], ["O", 0.4946, 0.9934, 0.9639], ["Mg", 0.5025, 0.1612, 0.9453], ["O", 0.5874, 0.1299, 0.7384], ["O", 0.3294, 0.9831, 0.8589], ["O", 0.6643, 0.5865, 0.86], ["O", 0.916, 0.7037, 0.9115], ["N", 0.7584, 0.1351, 0.7919], ["Mg", 0.9529, 0.1745, 0.7731], ["Mg", 0.2385, 0.0603, 0.6901], ["Mg", 0.1494, 0.5526, 0.8391], ["O", 0.206, 0.6684, 0.9114], ["Mg", 0.9992, 0.8288, 0.946], ["O", 0.1395, 0.2445, 0.7969], ["N", 0.6465, 0.3173, 0.6247], ["Mg", 0.6853, 0.9871, 0.6479], ["Mg", 0.5911, 0.9815, 0.766], ["O", 0.3367, 0.6693, 0.6234], ["O", 0.1466, 0.3095, 0.6234], ["Mg", 0.2068, 0.4411, 0.7781], ["O", 0.9003, 0.4262, 0.9005], ["O", 0.5621, 0.8034, 0.789], ["O", 0.98, 0.3347, 0.6823], ["Mg", 0.7603, 0.836, 0.7769], ["Mg", 0.5019, 0.0703, 0.8827], ["O", 0.1485, 0.1878, 0.6864], ["N", 0.8434, 0.1628, 0.6263], ["O", 0.7655, 0.817, 0.8206], ["O", 0.6783, 0.6626, 0.7488], ["N", 0.7749, 0.4743, 0.795], ["O", 0.8321, 0.6663, 0.6218], ["O", 0.0072, 0.5059, 0.9657], ["O", 0.0842, 0.0044, 0.8537], ["N", 0.015, 0.8441, 0.6901], ["Mg", 0.6422, 0.6129, 0.9538], ["O", 0.4502, 0.2047, 0.9045], ["O", 0.8381, 0.6647, 0.9666], ["O", 0.047, 0.8532, 0.7996], ["O", 0.3357, 0.1628, 0.9646], ["Mg", 0.7043, 0.8841, 0.708], ["O", 0.6826, 0.8334, 0.6228], ["O", 0.1538, 0.1935, 0.905], ["Mg", 0.0286, 0.6302, 0.89], ["Y", 0.3971, 0.1203, 0.7625], ["Mg", 0.2693, 0.1221, 0.876], ["Mg", 0.3941, 0.7978, 0.8066], ["Y", 0.3511, 0.3212, 0.9344], ["O", 0.547, 0.8304, 0.6768], ["O", 0.011, 0.5192, 0.624], ["Mg", 0.7561, 0.2987, 0.8161], ["Y", 0.5226, 0.6422, 0.8336], ["Y", 0.951, 0.8605, 0.6467], ["N", 0.5046, 0.515, 0.6243], ["O", 0.7339, 0.512, 0.68], ["N", 0.6534, 0.1767, 0.8509], ["N", 0.1533, 0.8644, 0.6261], ["O", 0.8248, 0.4416, 0.7283], ["N", 0.6462, 0.7928, 0.963], ["O", 0.2953, 0.5488, 0.8622], ["O", 0.2283, 0.6092, 0.8011], ["O", 0.6421, 0.1504, 0.6763], ["O", 0.7902, 0.9129, 0.8971], ["Mg", 0.3657, 0.7501, 0.882], ["O", 0.337, 0.9498, 0.6842], ["Mg", 0.1073, 0.0575, 0.8127], ["Y", 0.6767, 0.9601, 0.9341], ["O", 0.4931, 0.3395, 0.7424], ["Mg", 0.6123, 0.4834, 0.7721], ["Mg", 0.0221, 0.1707, 0.9448], ["O", 0.202, 0.6631, 0.6962], ["Mg", 0.8393, 0.2774, 0.8745], ["N", 0.0066, 0.3902, 0.7637], ["Mg", 0.491, 0.662, 0.7583], ["Mg", 0.3902, 0.6759, 0.7035], ["Mg", 0.4523, 0.0848, 0.8262], ["Mg", 0.9914, 0.0214, 0.7076], ["O", 0.1683, 0.8349, 0.9639], ["Y", 0.8418, 0.6574, 0.8282], ["O", 0.5661, 0.5232, 0.9165], ["O", 0.5125, 0.9778, 0.6216], ["Mg", 0.1894, 0.3397, 0.872], ["O", 0.3324, 0.1474, 0.8057], ["Y", 0.0448, 0.4661, 0.7182], ["Y", 0.1924, 0.71, 0.6491], ["N", 0.833, 0.1563, 0.9585], ["Y", 0.3312, 0.3564, 0.7151], ["Y", 0.8343, 0.3371, 0.649], ["Mg", 0.3259, 0.8251, 0.9413], ["Mg", 0.5408, 0.4013, 0.8807], ["Mg", 0.146, 0.8647, 0.8404], ["O", 0.4189, 0.2502, 0.6816], ["Y", 0.8361, 0.4823, 0.939], ["Mg", 0.1711, 0.5252, 0.9436], ["O", 0.3276, 0.6752, 0.9654], ["N", 0.1954, 0.354, 0.9605], ["Mg", 0.6705, 0.5039, 0.6407], ["O", 0.9784, 0.2248, 0.8617], ["O", 0.4293, 0.9727, 0.7904], ["O", 0.4789, 0.9207, 0.9087], ["O", 0.4912, 0.8261, 0.845], ["Y", 0.4566, 0.1099, 0.6456], ["Mg", 0.0489, 0.9033, 0.7578], ["Y", 0.3295, 0.3491, 0.6485], ["Mg", 0.5065, 0.6836, 0.6452], ["O", 0.0442, 0.7192, 0.744], ["O", 0.3583, 0.3217, 0.8576], ["O", 0.324, 0.177, 0.6212], ["Mg", 0.783, 0.2961, 0.7596]]}, "definitions": "The barrier for holes is the channel's valence edge less the insulator's, and that for electrons is the insulator's conduction edge less the channel's. By our own rule, the glass's valence edge passes over one filled level for every 20 anions, which in oxides usually puts it 0.2 to 0.7 eV under the highest, and with nitrogen can put it further. Its conduction edge passes over up to as many empty levels that are spread over fewer than ten atoms.", "run_times": ["r²SCAN and HSE06 on the channel's crystal (8 atoms): 8 s on 16 vCPUs (Intel Xeon).", "melt, quench and vibrations of the glass with PET-MAD, 6 runs (123 atoms): 876 to 2,279 s each on 4 vCPUs (AMD EPYC, Intel Xeon).", "r²SCAN relaxation of the glass in the DFT code, 6 runs (123 atoms): 94 to 448 s each on 16 vCPUs (AMD EPYC, Intel Xeon).", "levels of the glass in the DFT code, once with HSE06 and twice with dielectric-dependent PBE0, 6 runs (123 atoms): 321 to 802 s each on 16 vCPUs (AMD EPYC, Intel Xeon).", "melt and quench of the insulator on the channel with PET-MAD, 10 runs (295 atoms): 813 to 1,459 s each on 16 vCPUs (AMD EPYC, Intel Xeon).", "r²SCAN relaxation of the stack in the DFT code, 10 runs (391 atoms): 237 to 589 s each on 16 vCPUs (AMD EPYC, Intel Xeon)."]}